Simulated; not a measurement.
{"material": "amorphous SiO₂/largely crystalline HfO₂ with an oxide layer of 75% Cs and 25% Mg", "family": "dipole layers between amorphous silica and largely crystalline hafnia", "design": {"dopant": "Cs", "codopant": "Mg", "share": 25}, "added_cations_1e14_per_cm2": {"Cs": 5.44, "Mg": 1.81}, "method": "Learned potentials made this structure. NEP89 quenched the two films, and PET-MAD relaxed them, and then, with every mass set to 25 u, melted the middle of the stack at 5000 K, held it at 3200 K for 4.5 ps, cooled it to 1400 K in 9 ps and then to 100 K, and relaxed it. r²SCAN at 500 eV (PAW, Γ point, dipole correction) then relaxed it for up to 12 steps, towards 0.12 eV/Å. Atoms tagged 0 stayed where the potentials put them, and those tagged 2 moved as one body. The undoped stacks' and crystalline oxides' values were calculated beforehand in the DFT code, with the same PAW files. A threshold shift is the vacuum step of a blank, which is the same stack with a layer of HfO₂, less this stack's.", "check_against_measurements": "This method missed its check: for six elements, differences between mean shifts were 0.32 V off, where 0.25 was allowed and predicting no change gives 0.44. That supports a large change's direction, and not its size. The other quantities are unchecked. No measured shift was compared for Cs.", "limits": "There is no silicon channel, gate metal or fixed charge, and the layer was put at the interface by hand. The potentials have no explicit long-range electrostatics. PET-MAD's energies favour large dipoles more than r²SCAN's do, so it probably exaggerates differences between layers. The slab's free faces can set its gap. The melt's height is fixed by an assumed volume for each oxide, which the added thickness mostly repeats.", "note": "This is one small glass. Its step scatters from glass to glass by 0.6 to 1.2 V, depending on the layer, so only the mean of many is a prediction. A state's shares are as the DFT code divides it among the atoms, and another division would give other shares.", "zero_of_the_shifts": "The blank only adds HfO₂ to HfO₂, which should shift nothing, yet its vacuum step lies 0.26 ± 0.05 V from that of the stack with no layer, for an unknown cause. So the zero of these shifts is unsure by about that much, and those from the blank were mostly more negative than the measured ones.", "threshold_shift_of_all_cells_V": {"mean": -1.752, "standard_error": 0.116, "cells": 122, "mean_from_the_stack_with_no_layer": -1.481}, "r2SCAN": {"vacuum_step_hafnia_less_silica_eV": 1.039, "slab_gap_eV": 2.952, "highest_filled_state_shares": {"O": 0.95, "Si": 0.0, "Hf": 0.05, "Cs": 0.0, "Mg": 0.0}, "lowest_empty_state_shares": {"O": 0.65, "Si": 0.3, "Hf": 0.0, "Cs": 0.05, "Mg": 0.0}, "threshold_shift_V": -2.714, "largest_force_left_eV_per_angstrom": 0.112, "dopants": {"Cs": {"effective_coordination_number": 5.54, "oxygen_bond_angstrom": 3.133, "share_of_its_oxygens_on_Si": 0.6, "share_of_its_oxygens_on_Hf": 0.53}, "Mg": {"effective_coordination_number": 3.58, "oxygen_bond_angstrom": 1.999, "share_of_its_oxygens_on_Si": 0.0, "share_of_its_oxygens_on_Hf": 1.0}}, "Si_O_Si_bridges": 45, "oxygens_on_one_Si": 6, "O_O_bonds": 0}, "structure_from_the_learned_potentials": {"cell_angstrom": [10.5, 10.5, 30.0], "elements": "O O O Si O O O Si Si Si O O O O Si O O O O O O O O O O Si Si O O O Si Si O Si O O Si O O O Si Si Si O Si O O Si O O O O O O O O Si O Si O O Si Si O Si O Si Si O Si O O O Hf O O Hf O O Hf O O O Hf O O Hf Hf Hf O O Hf Hf O O O Hf Hf O O O O O O O Hf O Hf Hf Hf O O O O O O O Hf O O Hf O O Hf O Hf O O O Hf Hf O Hf O O O O O O O O Hf Hf O Cs O O Mg Cs Cs Cs O O Mg Cs Cs O", "tags": "1001110110101101100000101001101011100010000010100111001000101100001101112212211111121222211122112122221221111212122211112211211111112121122221211111111111111", "positions_angstrom": [[6.918, 9.476, 12.667], [8.244, 7.063, 5.162], [1.873, 1.411, 6.982], [0.31, 1.253, 12.109], [0.559, 2.0, 13.45], [2.258, 6.045, 10.136], [1.326, 9.439, 7.251], [6.305, 6.336, 10.475], [9.761, 2.65, 9.589], [7.905, 9.722, 8.458], [5.291, 7.544, 13.215], [9.821, 8.393, 6.441], [5.398, 0.029, 15.769], [9.305, 0.36, 12.223], [4.308, 3.884, 6.371], [1.623, 0.254, 11.802], [5.994, 2.611, 9.674], [9.495, 9.501, 8.788], [7.973, 9.884, 5.247], [5.726, 4.216, 5.648], [7.394, 2.097, 5.515], [3.8, 10.243, 7.476], [1.005, 3.799, 18.848], [7.485, 3.846, 7.564], [7.431, 5.892, 9.406], [7.238, 3.66, 5.951], [0.405, 1.994, 6.731], [0.273, 2.238, 10.762], [6.422, 5.565, 11.931], [1.698, 5.361, 7.718], [6.95, 1.397, 10.196], [2.68, 9.256, 8.098], [3.751, 3.817, 10.51], [2.536, 9.442, 11.34], [8.41, 1.915, 9.933], [7.784, 0.582, 7.577], [1.443, 4.853, 6.187], [3.001, 4.612, 5.676], [3.798, 5.589, 12.363], [8.394, 4.509, 5.173], [8.338, 4.94, 8.422], [3.43, 1.327, 7.371], [1.965, 6.646, 8.657], [0.536, 7.417, 8.714], [5.612, 8.704, 12.074], [4.382, 4.26, 7.975], [9.414, 4.25, 9.445], [0.031, 8.687, 7.843], [7.431, 8.528, 7.419], [2.492, 9.551, 9.687], [4.244, 9.556, 11.743], [6.305, 7.918, 10.792], [0.649, 3.451, 6.094], [0.347, 5.81, 5.384], [6.964, 10.295, 9.696], [4.195, 2.248, 6.284], [9.213, 5.822, 5.699], [9.158, 5.789, 7.326], [5.263, 5.894, 13.092], [9.852, 1.128, 5.851], [5.394, 5.13, 14.469], [6.716, 1.004, 15.659], [8.248, 0.815, 6.023], [3.086, 7.684, 8.038], [8.273, 8.459, 6.004], [10.147, 2.132, 8.126], [3.598, 5.41, 10.769], [4.556, 3.218, 9.235], [3.798, 1.894, 8.843], [7.734, 0.399, 12.739], [1.956, 8.172, 12.042], [4.824, 6.048, 9.922], [9.225, 1.074, 22.562], [5.302, 9.91, 23.263], [2.979, 9.455, 20.263], [4.028, 2.768, 24.46], [5.501, 6.231, 22.95], [5.031, 0.689, 18.697], [9.566, 7.957, 22.136], [4.629, 3.897, 16.139], [0.19, 10.26, 20.442], [8.098, 6.742, 19.312], [3.508, 2.238, 16.232], [2.921, 7.794, 24.206], [0.214, 0.677, 17.784], [1.133, 4.444, 22.767], [5.395, 2.698, 22.92], [7.855, 1.031, 24.098], [0.464, 6.44, 22.75], [3.16, 5.423, 19.363], [2.1, 6.325, 21.513], [8.202, 5.366, 20.831], [2.681, 4.447, 24.069], [3.482, 9.748, 24.655], [8.928, 3.875, 22.21], [7.276, 6.925, 21.876], [0.063, 2.642, 23.027], [3.979, 0.879, 20.328], [6.1, 8.179, 23.752], [6.95, 6.018, 24.447], [3.887, 4.351, 22.424], [6.415, 4.416, 22.543], [7.178, 4.068, 19.865], [8.815, 9.552, 24.06], [1.227, 8.389, 23.297], [1.452, 9.602, 18.805], [5.545, 2.404, 20.82], [3.91, 0.543, 17.105], [6.445, 8.136, 20.165], [8.076, 7.653, 23.621], [4.94, 7.896, 18.966], [9.224, 2.701, 24.579], [1.591, 7.578, 19.166], [1.55, 2.777, 24.632], [1.651, 6.202, 24.511], [1.205, 0.785, 23.092], [9.984, 8.791, 18.087], [8.837, 0.013, 18.394], [10.232, 5.656, 20.62], [5.182, 6.157, 20.822], [10.312, 9.881, 22.498], [3.955, 7.821, 22.548], [7.602, 9.539, 19.5], [0.536, 1.954, 19.332], [6.239, 0.088, 24.838], [4.989, 4.256, 19.852], [7.806, 0.507, 16.776], [0.878, 2.582, 21.171], [5.495, 9.516, 21.237], [3.394, 7.41, 20.329], [10.136, 6.94, 18.853], [2.562, 9.596, 17.053], [7.987, 4.344, 23.945], [0.12, 5.937, 17.332], [6.518, 0.97, 22.533], [3.343, 2.997, 20.207], [6.775, 1.353, 11.811], [6.749, 2.783, 24.428], [9.38, 6.077, 23.957], [3.905, 0.972, 22.584], [4.106, 6.059, 24.469], [1.921, 4.38, 20.683], [2.78, 1.167, 24.231], [2.401, 1.014, 18.968], [3.68, 2.089, 13.12], [5.29, 4.251, 17.918], [6.267, 2.54, 15.698], [7.498, 2.185, 20.616], [9.025, 3.652, 16.385], [0.145, 10.268, 15.129], [9.907, 7.077, 11.539], [8.962, 1.779, 19.407], [3.083, 5.064, 16.21], [1.929, 5.151, 17.711], [2.526, 7.425, 14.857], [6.372, 7.654, 16.463], [7.645, 0.817, 14.282]]}, "structure_after_r2SCAN": {"cell_angstrom": [10.5, 10.5, 30.0], "elements": "O O O Si O O O Si Si Si O O O O Si O O O O O O O O O O Si Si O O O Si Si O Si O O Si O O O Si Si Si O Si O O Si O O O O O O O O Si O Si O O Si Si O Si O Si Si O Si O O O Hf O O Hf O O Hf O O O Hf O O Hf Hf Hf O O Hf Hf O O O Hf Hf O O O O O O O Hf O Hf Hf Hf O O O O O O O Hf O O Hf O O Hf O Hf O O O Hf Hf O Hf O O O O O O O O Hf Hf O Cs O O Mg Cs Cs Cs O O Mg Cs Cs O", "tags": "1001110110101101100000101001101011100010000010100111001000101100001101112212211111121222211122112122221221111212122211112211211111112121122221211111111111111", "positions_angstrom": [[7.078, 9.6, 12.624], [8.244, 7.063, 5.162], [1.873, 1.411, 6.982], [0.46, 1.347, 12.068], [0.764, 2.2, 13.328], [2.3, 6.055, 10.131], [1.326, 9.439, 7.251], [6.363, 6.446, 10.422], [9.794, 2.676, 9.584], [7.905, 9.722, 8.458], [5.382, 7.716, 13.107], [9.821, 8.393, 6.441], [5.86, 0.501, 15.965], [9.461, 0.476, 12.212], [4.308, 3.884, 6.371], [1.762, 0.327, 11.793], [6.004, 2.609, 9.667], [9.495, 9.501, 8.788], [7.973, 9.884, 5.247], [5.726, 4.216, 5.648], [7.394, 2.097, 5.515], [3.8, 10.243, 7.476], [1.546, 4.481, 18.928], [7.485, 3.846, 7.564], [7.445, 5.941, 9.34], [7.238, 3.66, 5.951], [0.405, 1.994, 6.731], [0.365, 2.279, 10.692], [6.525, 5.701, 11.867], [1.698, 5.361, 7.718], [6.992, 1.434, 10.215], [2.68, 9.256, 8.098], [3.818, 3.887, 10.511], [2.687, 9.535, 11.317], [8.445, 1.94, 9.914], [7.784, 0.582, 7.577], [1.443, 4.853, 6.187], [3.001, 4.612, 5.676], [3.933, 5.663, 12.363], [8.394, 4.509, 5.173], [8.338, 4.94, 8.422], [3.43, 1.327, 7.371], [1.965, 6.646, 8.657], [0.536, 7.417, 8.714], [5.764, 8.859, 11.987], [4.382, 4.26, 7.975], [9.426, 4.268, 9.433], [0.031, 8.687, 7.843], [7.431, 8.528, 7.419], [2.515, 9.6, 9.668], [4.4, 9.715, 11.625], [6.427, 8.034, 10.705], [0.649, 3.451, 6.094], [0.347, 5.81, 5.384], [6.986, 10.341, 9.695], [4.195, 2.248, 6.284], [9.213, 5.822, 5.699], [9.158, 5.789, 7.326], [5.402, 6.07, 13.043], [9.852, 1.128, 5.851], [5.685, 5.384, 14.418], [7.157, 1.463, 15.716], [8.248, 0.815, 6.023], [3.086, 7.684, 8.038], [8.273, 8.459, 6.004], [10.147, 2.132, 8.126], [3.676, 5.488, 10.776], [4.564, 3.22, 9.245], [3.798, 1.894, 8.843], [7.895, 0.532, 12.755], [2.177, 8.235, 12.014], [4.864, 6.163, 9.902], [9.797, 1.779, 22.625], [5.874, 10.616, 23.326], [3.525, 10.171, 20.352], [4.6, 3.473, 24.523], [6.073, 6.936, 23.013], [5.572, 1.372, 18.781], [10.138, 8.669, 22.192], [5.082, 4.366, 16.197], [0.727, 10.992, 20.508], [8.659, 7.389, 19.346], [3.949, 2.744, 16.269], [3.493, 8.498, 24.27], [0.748, 1.355, 17.852], [1.705, 5.149, 22.83], [5.967, 3.403, 22.983], [8.427, 1.736, 24.161], [1.036, 7.145, 22.813], [3.727, 6.118, 19.423], [2.682, 7.014, 21.603], [8.762, 6.065, 20.904], [3.253, 5.152, 24.133], [4.054, 10.453, 24.718], [9.486, 4.56, 22.262], [7.851, 7.633, 21.926], [0.635, 3.347, 23.09], [4.526, 1.603, 20.4], [6.672, 8.884, 23.815], [7.522, 6.724, 24.51], [4.459, 5.056, 22.488], [6.988, 5.122, 22.606], [7.748, 4.761, 19.929], [9.387, 10.257, 24.124], [1.799, 9.094, 23.36], [1.965, 10.274, 18.916], [6.11, 3.117, 20.882], [4.374, 1.111, 17.256], [7.004, 8.806, 20.211], [8.648, 8.358, 23.685], [5.464, 8.6, 19.032], [9.796, 3.406, 24.643], [2.112, 8.271, 19.322], [2.122, 3.482, 24.695], [2.224, 6.907, 24.574], [1.777, 1.49, 23.155], [10.526, 9.476, 18.181], [9.364, 0.694, 18.438], [10.792, 6.352, 20.682], [5.764, 6.848, 20.869], [10.884, 10.586, 22.562], [4.527, 8.526, 22.612], [8.145, 10.196, 19.511], [1.074, 2.632, 19.401], [6.811, 0.793, 24.901], [5.545, 4.95, 19.89], [8.364, 1.135, 16.768], [1.456, 3.282, 21.23], [6.1, 10.168, 21.31], [3.95, 8.131, 20.428], [10.7, 7.619, 18.913], [3.044, 10.165, 17.145], [8.559, 5.05, 24.008], [0.718, 6.664, 17.364], [7.09, 1.675, 22.596], [3.909, 3.692, 20.243], [6.891, 1.454, 11.83], [7.321, 3.488, 24.491], [9.952, 6.782, 24.021], [4.477, 1.677, 22.647], [4.678, 6.764, 24.532], [2.485, 5.075, 20.76], [3.352, 1.872, 24.294], [2.952, 1.692, 19.01], [3.777, 2.292, 13.297], [5.856, 4.845, 17.929], [6.727, 3.004, 15.68], [8.083, 2.88, 20.75], [8.974, 4.472, 17.172], [0.461, 10.759, 15.29], [10.109, 7.125, 11.713], [9.482, 2.468, 19.45], [3.605, 5.615, 16.276], [2.478, 5.792, 17.795], [2.685, 7.86, 14.984], [6.471, 8.06, 16.509], [7.868, 0.999, 14.272]]}, "run_times": ["melt and quench of 2 cells with the learned potential PET-MAD, 64 runs (157 atoms): 2,923 to 5,324 s each on 4 vCPUs (AMD EPYC, Intel Xeon).", "r²SCAN relaxation, 126 runs (157 atoms): 111 to 1,093 s each on 16 vCPUs (AMD EPYC, Intel Xeon).", "HSE06 single point, 4 runs (157 atoms): 379 to 848 s each on 16 vCPUs (AMD EPYC, Intel Xeon)."]}